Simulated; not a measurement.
{"formula": "Al2CS", "space_group": "I-42d", "property": "point defect", "of": {"defect": "C on S's site"}, "method": {"name": "DD-RSH-CAM supercell at one k-point, with the atoms held where r²SCAN left them after a search in PBEsol, and corrected for its size", "program": "VASP 6.6.1, with our DFT code for the band gap and the permittivities, and pydefect 0.10.1 for the correction", "known_error": "This sort of defect wasn't checked systematically, but donors' levels deeper than 0.1 eV were 0.4 eV from measured ones on average, and anion vacancies' 0.2 eV."}, "notes": ["Charges from +4 to −2 were calculated, in a supercell of 64 atoms whose images lie 10.0 Å apart. There, at one mean-value k-point, away from Γ, VASP relaxed 27 defect structures with PBEsol, and then, with r²SCAN, the best at each charge that the defect held. A relaxation stops, often at its first step in the second functional, once it is predicted to gain under 4 meV more in the first or 8 meV in the second, and that gain is counted. One that runs out of steps may have up to 50 meV left. The size correction (after Kumagai and Oba) uses a static permittivity of 8.9 to 10.4 by axis.", "The remaining notes are on the crystal's structure and ground state.", "The gap in r²SCAN is typically 20 to 30% too narrow, by our tests."], "caution": "Some of these results are doubtful; see the notes after them.", "values": {"host_band_gap_eV": 2.91, "stable_charges": [4, 2, -1, -2], "further_charges_may_be_stable": true, "transition_levels": [{"charges": "+4/+2", "above_valence_band_eV": 0.52, "below_conduction_band_eV": 2.39}, {"charges": "+2/-1", "above_valence_band_eV": 1.14, "below_conduction_band_eV": 1.77}, {"charges": "-1/-2", "above_valence_band_eV": 1.72, "below_conduction_band_eV": 1.19}]}, "structure": {"cell": {"a": 5.015, "c": 9.68}, "sites": [["Al", "8d", 0.1762, 0.25, 0.125], ["C", "4a", 0, 0, 0], ["S", "4b", 0, 0, 0.5]], "relaxed_in": "r²SCAN", "starting_structure": "a calculated one from the Open Quantum Materials Database"}, "ground_state": {"method": "r²SCAN", "program": "our DFT code", "energy_above_hull_meV_per_atom": 0, "magnetic_order": "none"}, "notes_on_the_results": {"notes": ["VASP then ran DD-RSH-CAM on eight of the defect's structures and on the perfect cell, with the atoms held. Those are the states that were stable in r²SCAN or might become so, and the hybrid hasn't tested any other charge. The valence-band top is the perfect cell's highest level, moved by r²SCAN's step from its k-point to the true top, and the gap of 2.9 eV is DD-RSH-CAM's by our DFT code. DD-RSH-CAM's share of exact exchange falls from 100% at short range to 17% at long range, which is the inverse of the crystal's electronic permittivity, and is half way between at 0.4 Å.", "As the Fermi level rises through the gap, the defect's charge goes from +4 to +2, then −1, then −2. (+4/+2) lies 0.52 eV above the valence-band top and 2.39 eV below the conduction-band bottom. It takes more than one electron at once, but there the charge +3 lies 0.03 eV higher, so near that a negative U isn't shown. (+2/−1) lies 1.14 eV above the valence-band top and 1.77 eV below the conduction-band bottom. It takes more than one electron at once (negative U), and there the charge +1 lies 0.95 eV higher and 0 lies 0.41 eV higher. (−1/−2) lies 1.72 eV above the valence-band top and 1.19 eV below the conduction-band bottom.", "Counting from the valence-band top, the study from r²SCAN's energies, in HSE06's gap of 2.5 eV, has (+4/+3) at 0.32 eV; (+3/+2) at 0.36 eV; (+2/−1) at 0.84 eV; (−1/−2) at 1.61 eV. That puts (+4/+3) 2.20 eV, (+3/+2) 2.16 eV, (+2/−1) 1.68 eV and (−1/−2) 0.91 eV below HSE06's conduction-band bottom.", "At a charge of −2, it has 4 Al at 2.01 Å, where S had 4 Al at 2.38 Å. At a charge of −1, with one unpaired electron and 61% of the atoms' spin on one C, it has 4 Al at 2.09 Å, where S had 4 Al at 2.38 Å. At a charge of +2, it has 1 C at 1.28 Å and 1 Al at 1.95 Å, where S had 4 Al at 2.38 Å (of which 3 Al are now 3.59 to 4.76 Å away), and lies 2.7 Å off the site, and one Al atom has moved 1.0 Å towards the defect's site. At a charge of +4, it has 1 C at 1.27 Å and 1 Al at 1.96 Å, where S had 4 Al at 2.38 Å (of which 3 Al are now 3.51 to 5.15 Å away), and lies 2.7 Å off the site.", "At a charge of +3, DD-RSH-CAM leaves a force of 2.0 eV/Å, net of any in the perfect cell, on an atom of a localised state that misses being stable by 0.03 eV, so that state might gain up to some tenths of an eV by relaxing.", "No charge more positive than +4 was calculated, though it may reach one, so a level may be missing. At a charge of +2 and +4 it has moved so far that it is really an interstitial beside a vacancy. Only the nearest neighbours are listed, so longer bonds may be left out."]}, "run_times": {"this_property": ["Our DFT code, r²SCAN DFPT permittivity and Born charges with their ground state (8 atoms, 128 k-points, further k-points of its own for the field's response): 10 s on 4 vCPUs (Intel Xeon 6975P-C).", "Our DFT code, RPA@r²SCAN dielectric matrix at one q-point with its ground state (8 atoms, 9 k-points, 1,092 empty bands, 150 eV screening cutoff): 9 s on 16 vCPUs (AMD EPYC).", "Our DFT code, DD-RSH-CAM single point (8 atoms, 75 k-points): 6 s on 16 vCPUs (AMD EPYC).", "Our DFT code, DD-RSH-CAM's screened stand-in single point with band energies (8 atoms, 75 k-points, bands at 2 k-points): 21 s on 16 vCPUs (Intel Xeon).", "Our DFT code, r²SCAN single point (8 atoms, 75 k-points): 3 s on 4 vCPUs (AMD EPYC 9R45).", "Our DFT code, HSE06 single point with band energies (8 atoms, 75 k-points, bands at 2 k-points): 16 s on 16 vCPUs (Intel Xeon).", "Our DFT code, r²SCAN single point with band energies (8 atoms, 147 k-points, bands at 4 k-points): 3 s on 4 vCPUs (AMD EPYC 9R45).", "Our DFT code, r²SCAN DFPT Γ-point phonons, permittivity and Born charges with their ground state (8 atoms, 128 k-points, further k-points of its own for the field's response): 12 s on 16 vCPUs (Intel Xeon).", "pydefect, finite-size charge corrections, 40 runs: 1 to 4 s each on 4 vCPUs, summing to 1.7 min.", "Its runs, timed or not, include those on the perfect crystal, and the semilocal search for the defect's structures."]}}